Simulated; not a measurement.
{"property": "how strain changes a point defect's energies", "host": "rock-salt TiN", "formula": "TiN", "defect": "vanadium on a site of Ti", "symbol": "V_Ti", "method": "Plane-wave PAW DFT, in a supercell of 128 sites with 6×6×6 k-points, Methfessel–Paxton smearing of 0.2 eV and the defect's own symmetry, at 0 K and without vibrations, dispersion or spin–orbit coupling. It started on that site and was rattled and relaxed, and no other site was searched. PBEsol relaxed the atoms to 0.005 eV/Å without strain, and to 0.01 at each strain of the series. r²SCAN and RPBE each moved the atoms again, without strain. Each method has its own lattice and elastic constants, and its cutoff's middle is 510 eV in PBEsol, 570 eV in r²SCAN and 510 eV in RPBE. Each relaxed cell was searched for lower electronic states of that symmetry. A strained one starts from the unstrained structure and magnetic order, so another form may come lower under strain. Dipoles come from the stress less the perfect supercell's, averaged over the defect's own symmetry.", "known_error": "On about 4×4×4 k-points the main method (PBEsol, or RPBE in Fe, Co and Ni) missed 63 measured volumes of solutes and vacancies in elemental metals by just over 25% of their mean size on average, with every clear sign right, which narrowly fails a mark that was set beforehand. It was worst in iron and for both vacancies that were checked, whose contractions came out about twice the measured ones. No compound was checked. The series' departures from straight lines depend on the k-mesh, and are unsure.", "definitions": "Strain and stress are positive in tension. The conventional cell's a lies along x and its b in the plane of x and y, and tensors are listed as xx, yy, zz, yz, xz and xy. The elastic dipole is minus the formation energy's slope in the strain, with the atoms' chemical potentials fixed. The relaxation volume is that energy's slope in the pressure, where 1 Å³ is 6.24 meV/GPa. It's the crystal's change of volume at a fixed number of sites. An atom's listed neighbours are only its nearest, and may leave out bonds that are over about a tenth longer. Under biaxial strain the crystal is a film on the named plane with a free face, and under uniaxial stress a bar along the named direction with free sides, both by linear elasticity.", "notes": [], "host_crystal": {"space_group": "Fm-3m", "a_b_c_Å": {"PBEsol": [4.204, 4.204, 4.204], "r²SCAN": [4.232, 4.232, 4.232], "RPBE": [4.274, 4.274, 4.274]}, "volume_per_atom_Å3": {"PBEsol": 9.29, "r²SCAN": 9.47, "RPBE": 9.76}, "bulk_modulus_GPa": {"PBEsol": 301, "r²SCAN": 296, "RPBE": 262}, "elastic_constants_in_PBEsol_GPa": {"C11": 644, "C12": 129, "C44": 173}}, "structure_in_PBEsol": {"point_group_within_0.04_Å": "m-3m", "in_words": "One V has 6 N at 2.10 Å, and lies on a site of Ti, which in the perfect crystal has 6 neighbours at a mean 2.10 Å.", "nearest_atoms_Å": ["V 0.00 0.00 0.00", "N 2.10 0.00 0.00", "N 0.00 0.00 -2.10", "N 0.00 0.00 2.10", "N 0.00 -2.10 0.00", "N 0.00 2.10 0.00", "N -2.10 0.00 0.00"]}, "change_in_the_cell's_moment_μB": {"PBEsol": 0.0, "r²SCAN": 1.3, "RPBE": 0.9}, "guest's_moment_μB": {"PBEsol": 0.0, "r²SCAN": 1.6, "RPBE": 1.0}, "Bader_charges_and_volumes_in_PBEsol": "V +1.51 e and 8.1 Å³; the perfect host's N -1.73 e and 10.8 Å³; the perfect host's Ti +1.73 e and 7.8 Å³", "elastic_dipole_eV": {"PBEsol": [-3.2, -3.2, -3.2, 0.0, 0.0, 0.0], "r²SCAN": [-1.4, -1.4, -1.4, 0.0, 0.0, 0.0], "RPBE": [-2.3, -2.3, -2.3, 0.0, 0.0, 0.0]}, "relaxation_volume_Å3": {"PBEsol": -1.7, "r²SCAN": -0.8, "RPBE": -1.4}, "slopes_of_the_formation_energy": {"meV_per_%_of_biaxial_strain": {"(0 0 1)": {"PBEsol": 51, "r²SCAN": 22, "RPBE": 35}}, "meV_per_%_of_strain_under_uniaxial_stress": {"[1 0 0]": {"PBEsol": 21, "r²SCAN": 9, "RPBE": 14}}}, "agreement_of_the_methods": "Each of the defect's volumes and slopes has 3 methods. Of the 3 that aren't close to zero, they agree on every sign, and their range is a median 57% of the largest size.", "series_in_PBEsol": {"hydrostatic_pressure": {"volume_change_%": [-1.5, 0.0, 1.5], "pressure_GPa": [4.67, 0.0, -4.36], "defect": {"change_in_formation_energy_meV": [-48, 0, 47], "mean_distance_from_V_to_its_6_nearest_N_Å": [2.085, 2.095, 2.106]}}, "biaxial_strain_on_(0 0 1)": {"strain_%": [-2.0, -1.0, 0.0, 1.0, 2.0], "stress_GPa": [-16.43, -7.69, 0.0, 6.76, 12.67], "volume_change_per_unit_strain": 1.6, "defect": {"change_in_formation_energy_meV": [-114, -54, 0, 48, 88], "mean_distance_from_V_to_its_6_nearest_N_Å": [2.073, 2.084, 2.095, 2.107, 2.119]}}, "uniaxial_stress_along_[1 0 0]": {"strain_%": [-1.0, 0.0, 1.0], "stress_GPa": [-6.35, 0.0, 5.67], "volume_change_per_unit_strain": 0.67, "defect": {"change_in_formation_energy_meV": [-23, 0, 20], "mean_distance_from_V_to_its_6_nearest_N_Å": [2.091, 2.095, 2.101]}}}, "run_times": ["PBEsol relaxation, in the DFT code (128 atoms): 99 s on 32 vCPUs (AMD EPYC).", "PBEsol relaxation and search for lower states of the perfect supercell, in the DFT code (128 atoms): 64 s on 32 vCPUs (AMD EPYC).", "PBEsol relaxation and search for lower states, in the DFT code (128 atoms): 262 s on 32 vCPUs (Intel Xeon).", "PBEsol relaxations and searches for lower states under strain of the perfect supercell, in the DFT code, 3 runs (128 atoms): 137 to 483 s each on 32 vCPUs (AMD EPYC).", "PBEsol relaxations and searches for lower states under strain, in the DFT code, 3 runs (128 atoms): 376 to 1,362 s each on 32 vCPUs (AMD EPYC, Intel Xeon).", "r²SCAN relaxation and search for lower states of the perfect supercell, in the DFT code (128 atoms): 95 s on 32 vCPUs (AMD EPYC).", "r²SCAN relaxation and search for lower states, in the DFT code (128 atoms): 320 s on 32 vCPUs (Intel Xeon).", "RPBE relaxation and search for lower states of the perfect supercell, in the DFT code (128 atoms): 60 s on 32 vCPUs (AMD EPYC).", "RPBE relaxation and search for lower states, in the DFT code (128 atoms): 226 s on 32 vCPUs (Intel Xeon)."]}